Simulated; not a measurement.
{"step": "O–H → bare O + H on a nearby anion", "site": "a dangling bond on O, backed by one Si", "place": "2.4 Å into the amorphous SiO₂ from interface 2, monolayer MoS₂ over amorphous SiO₂", "stack": "amorphous SiO₂ on monolayer MoS₂", "model": "The clean cell has 183 atoms and is 12.7 × 11.0 Å in the plane. It repeats 6 Å of monolayer MoS₂ and 16 Å of amorphous SiO₂, with no vacuum. The periodic stack alternates unstrained monolayer MoS₂ with amorphous SiO₂, whose outermost O atoms are 14 Å apart, across van der Waals gaps. The oxide's faces have 2.9 hydroxyl groups per nm². The oxide was melted and quenched alone, between flat walls, on the learned potential NEP89, and then annealed on the learned potential PET-MAD, while a restraint kept the film from polarising along the normal. This one was chosen from 8 that r²SCAN+rVV10 relaxed, by their energies, gaps, built-in fields and odd coordinations. r²SCAN+rVV10 aged it by keeping whichever of 84 local disturbances lowered it, and relaxed its atoms and its period. It is one model of many possible local structures.", "method": "Plane-wave PAW DFT in our DFT code, with waves that fade out about a cutoff of 510 eV and end at 561, the one k-point (¼, ¼, ¼) and 0.01 eV of Gaussian smearing. A model of springs sketched routes for this step, with its possible partners and the sides from which they meet. A learned potential followed those, and proposed 3 routes. The meta-GGA r²SCAN took a single point at each one's top, and relaxed the ends of each, with all atoms free in a fixed lattice. It ran a climbing-image nudged elastic band of five inner images on 3 of them, and the one with about the lowest top is given, with a preference for the named bonds and for low ends. The screened hybrid HSE06 then relaxed that route's ends and band again. The values in the double range-separated hybrid HISS are single points on HSE06's structures. The values in the GGA RPBE are single points on r²SCAN's structures. In this stack r²SCAN has rVV10 and HSE06 has D3(BJ), and the others have no dispersion. The periodic images of each stage's fitted dipole are removed by this study's own model of layered dielectrics. In the model that corrects for periodic images, the sheet has its bulk crystal's permittivities over one layer's spacing, and a further 0.6 Å of vacuum, with smoothed edges, parts it from the insulator on each side. That width was fitted to the far atoms' potentials in 58 charged states of such stacks with glasses, and in five with h-BN. Every functional's start, top and end were solved with a search for lower electronic states. This is one step at one site of one model, and another mechanism can be lower. The energies have no vibrations, tunnelling or temperature.", "known_errors": "Against 10 measured activation energies of H₂'s reaction with dangling bonds and of the H's loss, with zero-point terms, HSE06 was 0.35 eV off on average (16% of their size). That missed our marks, but beat predicting no change between like cases. The others' mean misses were: HISS 0.36 eV (17%), r²SCAN 0.39 eV (18%). At the Si and Ge of a channel, its barriers counted from H₂ in the gas were on average 0.33 eV too low (21%), and its energies to free an H atom 0.48 eV too high (18%). Some of the measured barriers count from H₂ dissolved in the oxide, which could move that first error by 0.1 eV (6%) either way. Those are all in Si, SiGe, SiC or SiO₂, and no other material's, passivant's or step's energy was checked. In 162 cases drawn at random, a wider search from another seed found a top over 0.1 eV lower in r²SCAN for 11, by up to 1.05 eV (65% of its barrier). In 124 cases, VASP's r²SCAN barrier on the same structures differed by 0.01 eV on average (0.9%).", "notes": ["In HSE06 the program warned that an end may lie above its minimum, which would make the barrier from it too low."], "conventions": "The reaction energy is the end's less the start's. Each is this route's own local minimum, with the reactants or the products side by side, and their lowest form can lie well under it. Atoms keep their numbers in the clean stack, but for added ones and the site's own H, which follow those, and z runs across the layers. Each near atom is given in one periodic image, so a bond may cross the cell's edge. An IAO charge is an atom's charge in our DFT code's intrinsic atomic orbitals.", "bonds_in_HSE06": {"broken": ["O121–H184"], "formed": ["O153–H184"]}, "barrier_eV": {"HSE06": 2.45, "HISS": 2.61, "r²SCAN": 2.43, "RPBE": 2.3}, "reverse_barrier_eV": {"HSE06": 0.21, "HISS": 0.25, "r²SCAN": 0.29, "RPBE": 0.23}, "reaction_energy_eV": {"HSE06": 2.24, "HISS": 2.36, "r²SCAN": 2.14, "RPBE": 2.07}, "agreement_of_the_functionals": {"spread_of_the_barrier": "0.31 eV, or 13% of HSE06's barrier", "all_give_the_reaction_energy_one_sign": true}, "paths": {"HSE06": {"distance_along_it_angstrom": [0.0, 0.9, 1.94, 2.95, 4.05, 5.08, 6.39], "uncorrected_energy_eV": [0.0, 0.04, 0.25, 2.45, 2.26, 2.24, 2.26], "lengths_angstrom": {"O121–H184": [0.96, 0.96, 0.96, 1.58, 2.53, 2.66, 2.86], "O153–H184": [2.95, 2.7, 2.21, 1.07, 0.97, 0.97, 0.97]}}, "r²SCAN": {"distance_along_it_angstrom": [0.0, 1.61, 2.92, 3.91, 5.04, 5.43, 6.5], "uncorrected_energy_eV": [0.0, 0.12, 2.43, 2.23, 2.19, 2.18, 2.16], "lengths_angstrom": {"O121–H184": [0.96, 0.96, 1.6, 2.51, 2.69, 2.73, 2.89], "O153–H184": [2.96, 2.5, 1.07, 0.98, 0.98, 0.98, 0.98]}}}, "hydrogen's_vibrations_in_r²SCAN": {"moving_atoms_with_all_others_held": ["H184"], "harmonic_modes_per_cm": {"start": [216, 795, 3752], "top": ["428i", 912, 2272], "end": [518, 1074, 3426]}, "zero_point_energy_to_add_eV": {"barrier": {"H": -0.098, "D": -0.069}, "reverse_barrier": {"H": -0.114, "D": -0.08}, "reaction_energy": {"H": 0.016, "D": 0.011}}}, "rates": {"about": "Estimates as (kT/h) exp(−barrier/kT), with any zero-point term above, and with no entropy or tunnelling. They are for atoms that already lie as at that end, so the supply of a reactant isn't in them. A barrier under 0.15 eV has none, nor has a path with no top between its ends, or an end that is held or that lies over a dip. The isotope ratio is from the harmonic partition functions of the modes above. An error of 0.1 eV is a factor of 18 at 125 °C, and of 6 at 400 °C.", "forward at 125 °C": {"log10_per_second": {"HSE06": -16.9, "HISS": -18.9, "r²SCAN": -16.6, "RPBE": -15.0}, "spread_in_decades": 3.9, "rate_over_that_with_D_for_every_moving_H": 3.0}, "forward at 400 °C": {"log10_per_second": {"HSE06": -4.5, "HISS": -5.7, "r²SCAN": -4.3, "RPBE": -3.3}, "spread_in_decades": 2.4, "rate_over_that_with_D_for_every_moving_H": 2.2}, "reverse at 125 °C": {"log10_per_second": {"r²SCAN": 10.7}, "rate_over_that_with_D_for_every_moving_H": 3.0}, "reverse at 400 °C": {"log10_per_second": {"r²SCAN": 11.8}, "rate_over_that_with_D_for_every_moving_H": 2.1}}, "electrons_in_HSE06": {"gap of monolayer MoS₂, eV": 2.12, "start": {"iao_charges": {"H184": 0.43, "O121": -0.86, "O153": -0.93}}, "top": {"iao_charges": {"H184": 0.43, "O121": -1.01, "O153": -0.83}, "localised orbitals over the valence edge of monolayer MoS₂": [{"eV": -1.68, "spin": "both", "filling": 1.0, "largest_shares": {"O121": 0.43}}, {"eV": -1.44, "spin": "both", "filling": 1.0, "largest_shares": {"O121": 0.72}}]}, "end": {"iao_charges": {"H184": 0.44, "O121": -1.01, "O153": -0.77}, "localised orbitals over the valence edge of monolayer MoS₂": [{"eV": -1.38, "spin": "both", "filling": 1.0, "largest_shares": {"O121": 0.65}}, {"eV": -1.1, "spin": "both", "filling": 1.0, "largest_shares": {"O121": 0.52}}]}}, "ends_in_HSE06": {"start": [{"atom": "H184", "bonds_angstrom": {"O121": 0.956}}, {"atom": "O121", "bonds_angstrom": {"H184": 0.956, "Si86": 1.616}, "bond_angles_degrees": [118.5]}, {"atom": "O153", "bonds_angstrom": {"Si89": 1.624, "Si86": 1.635}, "bond_angles_degrees": [133.5]}], "end": [{"atom": "H184", "bonds_angstrom": {"O153": 0.974}}, {"atom": "O121", "bonds_angstrom": {"Si86": 1.522}}, {"atom": "O153", "bonds_angstrom": {"H184": 0.974, "Si89": 1.718, "Si86": 1.848}, "bond_angles_degrees": [115.8, 117.2, 125.2]}]}, "near_atoms_in_HSE06_angstrom": {"start": {"H184": [0.48, -0.99, 1.75], "O153": [-1.04, 0.28, -0.43], "O121": [-0.04, -0.22, 2.0], "Si86": [-1.38, 0.1, 1.16], "Si89": [-1.67, -0.34, -1.79], "O168": [1.73, -1.7, -1.55], "O135": [-2.48, -1.1, 1.26], "O109": [-0.66, -1.32, -2.55], "O123": [-1.99, 1.44, 1.77], "O111": [0.65, 1.68, -2.9], "O114": [-2.96, -1.22, -1.31], "O99": [2.44, 2.25, -0.93], "Si55": [0.6, -2.29, -2.56], "O164": [-1.6, -3.13, -0.12], "O113": [-1.88, 0.84, -2.88], "Si81": [-2.86, -2.12, 0.06], "Si52": [1.33, 2.81, -1.97], "O103": [0.18, 3.53, -1.09], "O96": [-0.77, 3.7, 1.31], "Si54": [3.3, -1.46, -1.86], "Si68": [-0.72, 1.57, -3.77], "Si70": [-2.19, 3.04, 1.79], "O133": [-2.54, 3.61, 3.25], "H182": [-1.88, 3.51, 3.95]}, "top, those over 0.1 Å from the start": {"H184": [0.0, 0.0, 0.0], "O153": [-0.93, 0.24, -0.47], "O121": [0.17, -0.19, 1.56], "Si86": [-1.33, 0.07, 1.32], "O123": [-2.09, 1.4, 1.78]}, "end, those over 0.1 Å from the start": {"H184": [0.22, -0.35, -0.61], "O153": [-0.73, -0.14, -0.55], "O121": [-0.23, 0.35, 2.12], "Si89": [-1.69, -0.5, -1.93], "O168": [1.54, -1.5, -1.63], "O109": [-0.82, -1.52, -2.78], "O123": [-2.24, 1.5, 0.7], "Si55": [0.55, -2.35, -2.64], "O96": [-0.9, 3.74, 1.32], "Si54": [3.17, -1.38, -1.83], "Si70": [-2.26, 2.86, 1.6], "O133": [-2.3, 2.49, 3.17], "H182": [-1.56, 1.93, 3.43]}}, "other_routes_in_r²SCAN": ["Its top lies 0.01 eV over the given one's.", "Its top lies 0.07 eV over the given one's."], "run_times": ["r²SCAN relaxation in our DFT code (183 atoms): 63 s on 16 vCPUs (AMD EPYC).", "r²SCAN single point with a search for lower states in our DFT code, 4 runs (183 atoms): 199 to 507 s each on 16 vCPUs (AMD EPYC, Intel Xeon).", "sketches of the reaction's routes from a model of springs: 5 s on 2 vCPUs (AMD EPYC).", "searches for saddles and their ends with a learned potential, and not DFT (183 atoms): 86 s on one shared H100.", "r²SCAN single point in our DFT code, 3 runs (183 atoms): 48 to 51 s each on 16 vCPUs (AMD EPYC 9755, Intel Xeon 6975P-C).", "r²SCAN relaxation of a reaction's end in our DFT code, 6 runs (183 atoms): 101 to 775 s each on 16 vCPUs (AMD EPYC, Intel Xeon).", "r²SCAN elastic band in our DFT code, 3 runs (183 atoms): 706 to 1,081 s each on 16 vCPUs (AMD EPYC, Intel Xeon).", "HSE06 relaxation in our DFT code (183 atoms): 453 s on 16 vCPUs (AMD EPYC).", "HSE06 single point with a search for lower states in our DFT code, 4 runs (183 atoms): 909 to 2,813 s each on 16 vCPUs (AMD EPYC, Intel Xeon).", "HSE06 relaxation of a reaction's end in our DFT code, 2 runs (183 atoms): 369 to 545 s each on 16 vCPUs (Intel Xeon).", "HSE06 elastic band in our DFT code (183 atoms): 7,067 s on 16 vCPUs (Intel Xeon).", "HISS single point with a search for lower states in our DFT code, 4 runs (183 atoms): 1,029 to 2,529 s each on 16 vCPUs (AMD EPYC, Intel Xeon).", "RPBE single point with a search for lower states in our DFT code, 4 runs (183 atoms): 78 to 246 s each on 16 vCPUs (AMD EPYC 9R45, Intel Xeon, Intel Xeon 6975P-C).", "r²SCAN displacements of hydrogen in our DFT code, 3 runs (183 atoms): 169 to 216 s each on 16 vCPUs (AMD EPYC 9755, Intel Xeon)."]}